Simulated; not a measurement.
{"formula": "K5La4Si4O16F", "space_group": "I-4", "property": "orbital make-up of the electronic states", "method": {"name": "r²SCAN, with Löwdin's projections of the states", "program": "our DFT code", "known_error": "In our tests on 61 crystals, our DFT code and VASP agreed within 0.05 eV on a centre and 1 point on a share nine times in ten, but another choice of orbitals often changes a share by 10 to 60% of itself, and typically moves a centre by 0.1 eV, or by 0.3 for an early metal's d and 0.7 for a metal's p."}, "notes": ["Our DFT code projects the states on free atoms' orbitals, made orthogonal by Löwdin's method, and our own script averages over energy, so counts and shares are approximate.", "A shell's centre is the mean energy of the middle 80% of its filled states, over all its element's atoms, and its marks are the means around their 10% and 90% points. Its count includes its share of the bonds, so a formally empty shell has one too.", "What a shell has below the lowest energy that is counted, as in the 2s bands of N, O and F, is left out, so its count can be short.", "Energies are from the valence-band top, and states are counted down to −12 eV, or −17 for K 3p. A shell may have gaps between its marks, so its centre is a mean and needn't be a level. Weight in a distant band can pull a mark far out, and the centre too.", "The shares of the highest filled and the lowest empty state are means over any states that are degenerate with them. Those within 0.3 eV can differ, since a flatter band nearby can outweigh that state.", "The rest of the states lies in shells that aren't named, such as most elements' outer s, or in no orbital, as between the atoms. Most metals' empty p shells aren't projected on, so their neighbours' counts and shares take in part of that weight.", "The d shell of La is wide enough to take in part of the neighbours' states, so its weight in the filled states can be too high.", "The f shell of La is empty in the free atom, so its count is mixed in from other states, and its weight in the filled states depends much on the projection.", "r²SCAN puts the empty f levels of La too low, so their share of the lowest empty states can be too high.", "The remaining notes are on the crystal's structure and ground state.", "The gap in r²SCAN is typically 20 to 30% too narrow, by our tests."], "values": {"filled_shells": {"K 3p": {"electrons_per_atom": 5.9, "centre_eV": -11.37, "lower_mark_eV": -11.6, "upper_mark_eV": -11.3}, "La 5d": {"electrons_per_atom": 1.1, "centre_eV": -2.36, "lower_mark_eV": -4.3, "upper_mark_eV": -0.6}, "La 4f": {"electrons_per_atom": 0.2, "centre_eV": -1.46, "lower_mark_eV": -3.7, "upper_mark_eV": -0.2}, "Si 3p": {"electrons_per_atom": 0.9, "centre_eV": -3.27, "lower_mark_eV": -3.8, "upper_mark_eV": -2.3}, "O 2p": {"electrons_per_atom": 5.1, "centre_eV": -1.69, "lower_mark_eV": -4.0, "upper_mark_eV": -0.3}, "F 2p": {"electrons_per_atom": 5.6, "centre_eV": -2.92, "lower_mark_eV": -3.5, "upper_mark_eV": -1.9}}, "shares_within_0.3_eV_of_the_valence_band_top_percent": {"O 2p": 94, "La 5d": 2, "La 4f": 1, "the rest": 2}, "shares_within_0.3_eV_of_the_conduction_band_bottom_percent": {"La 4f": 95, "La 5d": 3, "O 2p": 1, "the rest": 1}, "shares_of_the_highest_filled_state_percent": {"O 2p": 98, "the rest": 2}, "shares_of_the_lowest_empty_state_percent": {"La 4f": 93, "La 5d": 5, "O 2p": 1, "Si 3p": 1, "the rest": 2}}, "structure": {"cell": {"a": 12.515, "c": 5.537}, "sites": [["K", "2a", 0, 0, 0], ["K", "8g", 0.0928, 0.3971, 0.4996], ["La", "8g", 0.1179, 0.8147, 0.5141], ["Si", "8g", 0.1035, 0.2456, 0.0078], ["O", "8g", 0.0364, 0.2062, 0.245], ["O", "8g", 0.0494, 0.199, 0.7608], ["O", "8g", 0.1149, 0.3758, 0.9963], ["O", "8g", 0.1995, 0.7752, 0.9549], ["F", "2b", 0, 0, 0.5]], "relaxed_in": "r²SCAN", "starting_structure": "a calculated one from the Materials Project"}, "ground_state": {"method": "r²SCAN", "program": "our DFT code", "energy_above_hull_meV_per_atom": 0, "magnetic_order": "none"}, "notes_on_the_results": {"notes": ["The highest energy at which K 3p holds most of the states is −11.19 eV, and the next band begins 5.80 eV above that."]}, "run_times": {"this_property": ["Our DFT code, r²SCAN single point with density of states (30 atoms, 5×5×5 k-mesh, 11×11×11 k-mesh for the density of states): 3.0 min on 16 vCPUs (AMD EPYC)."]}}